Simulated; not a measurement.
{"formula": "ScHf4Ru5", "space_group": "P4/mmm", "property": "optical response and colour of a metal", "method": {"name": "r²SCAN", "program": "dft", "known_error": "In our tests on 21 metals, its reflectance near 633 nm missed the measured one by 4 percentage points in the median, but by 19 to 28 in copper, TiN and AuAl₂, and in an earlier test by 38 in VN."}, "notes": ["The spectrum is that of independent particles, without local fields or spin–orbit coupling. The free electrons' damping isn't calculated, but taken as 0.1 eV. The transitions between bands are smeared by 0.1 eV, and their lifetimes, which would smooth peaks and dips, are left out.", "A reflectance is a flat surface's at normal incidence, and the colour is that of its mirror reflection in daylight. They and ε are means over polarisations. The film is free-standing and has that mean ε, and the sunlight is AM1.5G. The sphere is far smaller than the wavelength, and a value for a range is a mean over photon energy. The dip is the lowest clear local minimum from 390 to 750 nm, and its place is only rough.", "The lowest plasmon is taken as the first energy at which ε₁ rises through zero with an ε₂ under 2, or under 5 if that zero is sharp. The strongest peak of energy loss can lie far higher. Over 8 eV ε₁ often grazes zero, so the plasmon can be many eV wide, and another zero could have counted. Its energy hasn't been tested against measurement."], "structure": {"cell": {"a": 3.225, "c": 16.135}, "sites": [["Sc", "1a", 0, 0, 0], ["Hf", "2g", 0, 0, 0.197], ["Hf", "2g", 0, 0, 0.3991], ["Ru", "1d", 0.5, 0.5, 0.5], ["Ru", "2h", 0.5, 0.5, 0.1028], ["Ru", "2h", 0.5, 0.5, 0.301]], "relaxed_in": "r²SCAN", "starting_structure": "a calculated one from the Alexandria database"}, "values": {"unscreened_plasma_energy_of_free_electrons_eV": 4.55, "least_unscreened_plasma_energy_over_polarisations_eV": 4.18, "polarisation_of_plasmon_and_onset": "across c", "lowest_plasmon_eV": 12.64, "interband_onset_eV": null, "reflectance_percent": {"450 nm": 44, "550 nm": 49, "633 nm": 55, "650 nm": 56}, "permittivity_at_633_nm": {"ε1": 3.8, "ε2": 25}, "dip_in_reflectance": {"wavelength_nm": 470, "reflectance_percent": 44}, "interband_ε2": {"0.5 eV": 21, "0.75 eV": 14, "1 eV": 12, "1.25 eV": 18, "1.5 eV": 24, "2 eV": 23, "3 eV": 17, "5 eV": 14}, "colour_CIELAB": {"L*": 76, "a*": 3, "b*": 6, "C*": 7}, "sunlight_absorbed_by_an_opaque_piece_percent": 48, "daylight_through_a_10_nm_film_percent": 24, "width_of_hyperbolic_range_eV": 0.0, "absorption_of_a_small_sphere_in_water_um2_per_um3": {"400 to 700 nm": 11, "700 to 1350 nm": 4.3}, "mean_interband_ε2_from_800_to_2500_nm": 17}, "ground_state": {"method": "r²SCAN", "program": "dft", "energy_above_hull_meV_per_atom": 6, "magnetic_order": "none"}, "notes_on_the_results": {"notes": ["The free electrons' plasma energy is 4.55 eV (4.7 across c and 4.2 along c). The plasmon is given for light polarised across c, where the crystal conducts best. That polarisation's ε₁ first rises through zero at 0.92 eV, but with an ε₂ of 14 that is too damped to count as a plasmon. The lowest zero that is sharp, or has little loss, is the plasmon at 12.64 eV.", "Up to 8 eV, the mean ε₂ of the transitions between bands has local peaks of 28 at 1.7 eV and 22 at 4.0 eV. For light polarised across c, the ε₂ of the transitions between bands is already over 1 at 0.3 eV, the lowest energy that is looked at, so no onset is given. A clear window, in which it stays under 1 just above the plasmon, is looked for only where the plasmon lies under 5 eV.", "Between 0.5 and 5 eV, a small sphere of it in water absorbs with its most prominent peak at 0.90 eV, where its cross-section for each volume is 7.0 μm² per μm³ and ε is −1.2 + 13i for the polarisation that absorbs most. By 5 eV that cross-section has risen further, to 39. The sphere's plasmon needs ε₁ near −3.5 and a small ε₂."]}, "run_times": {"this_property": ["r²SCAN single point with independent-particle optics (10 atoms, 392 k-points, 200 bands, k·p interpolation between the k-points): 3.4 min on 4 vCPUs (AMD EPYC)."]}}